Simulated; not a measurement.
{"formula": "Y2OCl3", "space_group": "C2/m", "property": "spin–orbit splittings at the band edges", "method": {"name": "r²SCAN with spin–orbit coupling", "program": "dft", "known_error": "In our tests on 11 semiconductors with no atom heavier than tellurium, r²SCAN's split-off energies were typically 5% under the measured ones (in Carrier and Wei, arXiv:cond-mat/0403409), while its gaps are usually too narrow, and its spin splittings have had only one test against measurement (Sakano et al., arXiv:1205.3005)."}, "notes": ["The bands, and so the gap, were made self-consistent with spin–orbit coupling, with no atom moved.", "The crystal has an inversion, which with time reversal keeps every level twofold, so no band's spins are split.", "Coordinates of k are in the reciprocal axes of the conventional cell.", "The remaining notes are on the crystal's structure and ground state.", "The gap of a halide in r²SCAN+rVV10 is typically 25 to 35% too narrow, by our tests."], "caution": "The crystal's structure or ground state is in some doubt; see the notes after the results.", "structure": {"cell": {"a": 15.127, "b": 3.875, "c": 10.095, "beta": 118.39}, "sites": [["Y", "4i", 0.0862, 0, 0.4501], ["Y", "4i", 0.3665, 0, 0.2111], ["O", "4i", 0.0841, 0, 0.6725], ["Cl", "4i", 0.1615, 0, 0.0145], ["Cl", "4i", 0.2693, 0, 0.3848], ["Cl", "4i", 0.449, 0, 0.7686]], "relaxed_in": "r²SCAN+rVV10", "starting_structure": "a calculated one from the Alexandria database"}, "values": {"r²SCAN_gap_without_the_coupling_eV": 1.37, "r²SCAN_gap_with_the_coupling_eV": 1.37, "valence_top_at": "zone-boundary point k = (0, 0, 0.5)", "conduction_bottom_at": "zone-boundary point k = (0, 0, 0.5)", "valence_spin_splitting_meV": 0, "valence_spin_splitting_coefficient_α_eV_Å": 0, "conduction_spin_splitting_meV": 0, "conduction_spin_splitting_coefficient_α_eV_Å": 0}, "ground_state": {"method": "r²SCAN+rVV10", "program": "dft", "energy_above_hull_meV_per_atom": 0, "magnetic_order": "none"}, "notes_on_the_results": {"notes": ["Without the coupling, neither edge is a threefold level that lies clear of the other bands, so no split-off energy is given.", "The remaining notes are on the crystal's structure and ground state.", "The crystal's strongest bonds, judged by their lengths, formed layers before its relaxation, and now form a three-dimensional network."]}, "run_times": {"this_property": ["r²SCAN single point, 2 runs (12 atoms): 13 s (48 k-points) and 29 s (160 k-points) on 4 vCPUs (Intel Xeon).", "r²SCAN single point with band energies (12 atoms, 48 k-points, bands at 98 k-points): 16 s on 16 vCPUs (Intel Xeon).", "r²SCAN single point with band energies, 2 runs (12 atoms, 48 k-points): 15 s (bands at 10 k-points) and 21 s (bands at 31 k-points) on 4 vCPUs (Intel Xeon).", "r²SCAN+SOC single point with band energies (12 atoms, 48 k-points, with a search for the band edges over many further k-points): 8 s on 16 vCPUs (AMD EPYC).", "Together these used 12 vCPU-minutes."]}}